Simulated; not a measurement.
{"formula": "CdSiAs2", "space_group": "I-42d", "property": "relaxed structure and ground state", "method": {"name": "r²SCAN+D3", "program": "dft", "in_general": "The crystal is relaxed with density functional theory in a plane-wave PAW code, using r²SCAN+D3, with spin. That is r²SCAN, a meta-GGA functional, with the D3(BJ) correction for dispersion forces. DFT starts from a learned potential's guess (PET-MAD or PET-OMat) where that lies near the starting structure, and from the starting structure too where the guess goes far. A few collinear magnetic orders are tried wherever a moment survives, and the relaxation keeps the starting symmetry unless such an order lowers it. All this is at 0 K, for perfectly ordered crystals, without zero-point energy, spin–orbit coupling or a Hubbard U. D3 adds an attraction between pairs of atoms, whose strength goes by their elements and their numbers of neighbours. It is used with Becke–Johnson damping and without its three-body term. D4 has one, but its pair terms differ too, since they depend on charges and have other fitted numbers. In the binding between layers, chains or molecules, that difference outweighed the triples in about half of 38 crystals that we compared. For some elements the pairs' strength can change abruptly with the number of neighbours, which put steps of up to 75 meV per atom in the energies of their measured crystals as we scaled the cells. Such steps turned up with Cr, Mn, Fe, Co, Ni, Ge, Mo, Tc, Ru, Pd, In, Sn, W, Re, Tl and Pb, though seldom with some of them."}, "values": {"volume_Å3_per_atom": 23.56, "density_g_per_cm3": 5.12, "formation_energy_eV_per_atom": -0.195, "band_gap_eV": 1.2, "least_direct_gap_eV": 1.2, "magnetic_order": "none"}, "structure": {"cell": {"a": 5.889, "c": 10.869}, "sites": [["Cd", "4a", 0, 0, 0], ["Si", "4b", 0, 0, 0.5], ["As", "8d", 0.2902, 0.25, 0.125]], "relaxed_in": "r²SCAN+D3", "starting_structure": "a calculated one from the Materials Project", "before_relaxation": {"space_group": "I-42d", "cell": {"a": 5.915, "c": 10.983}, "sites": [["Cd", "4a", 0, 0, 0], ["Si", "4b", 0, 0, 0.5], ["As", "8d", 0.2907, 0.25, 0.125]]}}, "notes_on_the_results": {"notes": ["Relaxed CdSiAs₂: space group I-42d, 8 atoms in the primitive cell, 23.56 Å³ per atom, 5.12 g/cm³", "Neighbours: Cd has 4 As at 2.63 Å [CdAs₄ tetrahedron, angles 105 to 118°]. Si has 4 As at 2.35 Å [SiAs₄ tetrahedron]. As has 2 Si at 2.35 Å (117° apart) and 2 Cd at 2.63 Å.", "Formation energy: −0.195 eV per atom, from hcp Cd (space group P6_3/mmc), Si (space group Fd-3m) and grey As (space group R-3m).", "Magnetism: no moments survive from a start with parallel spins.", "Band gap (r²SCAN+D3): 1.20 eV, direct, at Γ."]}, "run_times": {"this_calculation": ["r²SCAN+D3 single point, 2 runs (8 atoms): 12 s (200 k-points) and 14 s (75 k-points, spin-polarised) on 4 vCPUs (AMD EPYC).", "r²SCAN+D3 relaxation (8 atoms, 75 k-points, 5 steps): 17 s on 4 vCPUs (Intel Xeon).", "r²SCAN+D3 single point with band energies, 2 runs (8 atoms, 75 k-points): 8 s (bands at 11 k-points) and 13 s (bands at 38 k-points) on 4 vCPUs (AMD EPYC).", "s-dftd3, D3 dispersion energies at several volumes (8 atoms): 2 s on 4 vCPUs (AMD EPYC).", "Together these used 4.4 vCPU-minutes."]}}